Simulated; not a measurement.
{"formula": "Ac2OsO6", "space_group": "P2_1/c", "property": "effective masses", "method": {"name": "r²SCAN without spin–orbit coupling or phonons, as the bare bands' conductivity masses, averaged over each edge's carriers at 300 K", "program": "The DFT code and BoltzTraP2 26.3.1"}, "notes": ["A carrier's mass is the harmonic mean over directions.", "The distance to the next band is the least at one k-point, among the states within 0.1 eV of the edge.", "Spin–orbit coupling on its heavy atoms can change the masses markedly.", "The moments are held in their order, which a real crystal may have lost at 300 K. Another order, even of nearly the same energy, can halve or double a heavy mass.", "Coordinates of k are in the reciprocal axes of the conventional cell.", "The remaining notes are on the crystal's structure and ground state.", "The magnetic orders were compared without spin–orbit coupling, which is strong on Os, and can change which is lowest.", "r²SCAN can choose the wrong magnetic order, or give one to a crystal that really has none."], "caution": "Some of these results are doubtful; see the notes after them.", "values": {"electron_mass_mₑ": 10, "electron_masses_by_direction_mₑ": {"at 7° from the normal to the ab plane": 8.2, "along b": 9.3, "at 7° from a": 16}, "electron_density_of_states_mass_mₑ": 8.9, "effective_density_of_conduction_states_at_300_K_per_cm3": 6.7e+20, "conduction_bottom_at": "zone-boundary point k = (0.5, 0.5, −0.5)", "distance_to_the_next_conduction_band_of_its_spin_eV": 0.49, "hole_mass_mₑ": 6.5, "hole_masses_by_direction_mₑ": {"along b": 4.6, "along a": 5.8, "normal to the ab plane": 14}, "hole_density_of_states_mass_mₑ": 5.9, "effective_density_of_valence_states_at_300_K_per_cm3": 3.6e+20, "valence_top_at": "zone-boundary point k = (0.5, 0.5, 0)", "distance_to_the_next_valence_band_of_its_spin_eV": 0.03}, "structure": {"cell": {"a": 5.666, "b": 6.532, "c": 9.118, "beta": 122}, "sites": [["Ac", "4e", 0.2865, 0.0909, 0.7469], ["Os", "2a", 0, 0, 0], ["O", "4e", 0.1165, 0.0449, 0.234], ["O", "4e", 0.1886, 0.7416, 0.0603], ["O", "4e", 0.3385, 0.1452, 0.0457]], "relaxed_in": "r²SCAN", "starting_structure": "a calculated one from the Alexandria database"}, "ground_state": {"method": "r²SCAN", "program": "dft", "energy_above_hull_meV_per_atom": 6, "magnetic_order": "antiferromagnetic"}, "notes_on_the_results": {"notes": ["The gap of these bands, 0.36 eV, is well under HSE06's, 1.53, but HSE06 can overstate the gaps of such compounds, so either may be the nearer.", "The real crystal may be a metal, without these band edges.", "The remaining notes are on the crystal's structure and ground state.", "Without a U, the gap in r²SCAN of a compound with moments on an open d shell can be several times too narrow."], "on_the_method": {"known_error": "We have no test on magnets or on bands as narrow as its electrons' and holes', whose masses depend strongly on the functional, and whose real carriers often hop as small polarons."}}, "run_times": {"this_property": ["r²SCAN single point with band energies, 5 runs (18 atoms, 126 k-points, spin-polarised): from 96 s (bands at 106 k-points) to 3.3 min (bands at 320 k-points) on 16 vCPUs (Intel Xeon), summing to 11 min.", "BoltzTraP2, band interpolation and Boltzmann transport (18 atoms, 6 bands, 459 irreducible k-points): 6 s on 4 vCPUs (Intel Xeon).", "Together these used 3.1 vCPU-hours."]}}